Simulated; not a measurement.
{"series": "Al(C2H5)2I*, on the clean faces of conductors", "what_changes": "the face", "about": "These values are gathered from the members' own records, and the series may have further members that aren't given here. A pair of members is compared in the methods that have both. The methods disagree on it if two put it in opposite orders, each by more than any stated margin, and it's otherwise too close to tell if one is within that margin. Signs are counted likewise. A percentage is null where the mean size is within the margin. Agreement between methods doesn't show that they're right.", "quantities": [{"quantity": "the energy of Al(C2H5)2I(g) → Al(C2H5)2I*, in eV", "methods_and_checks": ["Plane-wave PAW DFT. rev-vdW-DF2 made the structures and vibrations, from starts that learned potentials proposed, and r²SCAN+rVV10, optB88-vdW and RPBE are single points on those structures. optB88-vdW is close kin to rev-vdW-DF2, so their agreement shows little, and RPBE has no dispersion, so it binds large fragments too weakly. A star marks what is adsorbed. Each fragment is alone in its cell on a clean face, where a film that grows is crowded and rough. Energies are electronic, with no zero-point energy unless they say so. Against 9 binding energies of H, O and small molecules on Ru, Rh and Ir, derived from measurements, the mean absolute error was 0.33 eV (29% of the mean size) in rev-vdW-DF2, 0.49 (43%) in r²SCAN+rVV10, 0.33 (29%) in optB88-vdW and 0.29 (25%) in RPBE. In rev-vdW-DF2, all of them were too strong. RPBE's error is mostly that of NH₃ and two alkanes, which it binds too weakly or not at all. In rev-vdW-DF2, 7 differences between them of over 0.2 eV (0.61 on average) were 25% off, and 100% had the right sign. So rev-vdW-DF2 missed our pass mark (0.2 eV and 25%, with differences under 50% off and 85% right in sign). Trends between faces are barely tested. No measured case had a halogen, a precursor or a large ligand, or was on Mo or a compound. In all 26 whole reactions that were checked against tabulated enthalpies (of metal halides, carbonyls and RuO₄), all four methods put the way from the gaseous precursor to the film too far uphill, by a mean 1.6 to 1.9 eV a molecule (47% to 57% of the mean size). Their spread doesn't show this error, and how it's shared among the steps is unknown."], "members": [{"member": "Al₃Sc(111)", "note": "In DFT 1 of its 5 starts didn't stay whole, and the lowest of those became Al(C2H5)2* + I*, so this minimum may be a high and short-lived one, whose energy is no guide to how strongly the face binds it.", "rev-vdW-DF2": -2.0, "r²SCAN+rVV10": -2.07, "optB88-vdW": -2.03, "RPBE": -0.68}, {"member": "Al₃Ta(110)", "note": "In DFT 2 of its 5 starts didn't stay whole, and the lowest of those became Al(C2H5)I* + C2H5*, so this minimum may be a high and short-lived one, whose energy is no guide to how strongly the face binds it.", "rev-vdW-DF2": -1.79, "r²SCAN+rVV10": -1.94, "optB88-vdW": -1.77, "RPBE": -0.58}, {"member": "Al₃Ti(110)", "note": "In DFT 5 of its 6 starts didn't stay whole, and the lowest of those became Al(C2H5)I* + C2H5*, so this minimum may be a high and short-lived one, whose energy is no guide to how strongly the face binds it.", "rev-vdW-DF2": -1.39, "r²SCAN+rVV10": -1.44, "optB88-vdW": -1.4, "RPBE": -0.3}, {"member": "γ-TiAl(110)", "note": "In DFT 5 of its 6 starts didn't stay whole, and the lowest of those became Al(C2H5)* + C2H5* + I*, so this minimum may be a high and short-lived one, whose energy is no guide to how strongly the face binds it.", "rev-vdW-DF2": -1.48, "r²SCAN+rVV10": -1.63, "optB88-vdW": -1.48, "RPBE": -0.35}, {"member": "η₂-CuAl(001)", "rev-vdW-DF2": -1.91, "r²SCAN+rVV10": -2.06, "optB88-vdW": -1.98, "RPBE": -0.69}, {"member": "θ-CuAl₂(001)", "rev-vdW-DF2": -1.57, "r²SCAN+rVV10": -1.65, "optB88-vdW": -1.64, "RPBE": -0.56}, {"member": "θ-CuAl₂(101)", "note": "It is 0.25 eV higher in rev-vdW-DF2 in the lowest pose found with no bond past the usual limit.", "rev-vdW-DF2": -1.67, "r²SCAN+rVV10": -1.94, "optB88-vdW": -1.73, "RPBE": -0.56}]}]}